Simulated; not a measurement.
{"formula": "CuAu", "space_group": "Imma", "property": "band gap", "method": {"name": "HSE06, without phonons or spin–orbit coupling", "program": "dft", "known_error": "In our tests HSE06 closed several narrow gaps, of up to 0.3 eV, and an optical one of 0.75 eV. A zero can also be false where the real crystal has a lower symmetry."}, "values": {"band_gap_eV": 0.0, "band_gap_with_spin_orbit_eV": null}, "structure": {"cell": {"a": 3.62, "b": 4, "c": 40.198}, "sites": [["Cu", "4e", 0, 0.25, 0.0249], ["Cu", "4e", 0, 0.25, 0.1247], ["Cu", "4e", 0, 0.25, 0.2266], ["Cu", "4e", 0, 0.25, 0.8252], ["Cu", "4e", 0, 0.25, 0.9251], ["Au", "4e", 0, 0.25, 0.3255], ["Au", "4e", 0, 0.25, 0.4253], ["Au", "4e", 0, 0.25, 0.5249], ["Au", "4e", 0, 0.25, 0.6246], ["Au", "4e", 0, 0.25, 0.7237]], "relaxed_in": "r²SCAN", "starting_structure": "a calculated one from the Materials Project"}, "ground_state": {"method": "r²SCAN", "program": "dft", "energy_above_hull_meV_per_atom": 0, "band_gap_eV": 0.0, "band_gap_with_spin_orbit_eV": 0.0, "magnetic_order": "none"}, "notes_on_the_results": {"notes": ["HSE06 with spin–orbit coupling wasn't run, since so plain a metal would have no gap with it either."]}, "run_times": {"this_property": ["HSE06 single point with band energies (20 atoms, 81 k-points, bands at 12 k-points): 7.3 min on 32 vCPUs (AMD EPYC)."]}}